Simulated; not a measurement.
{"formula": "GdBi2AuO6", "space_group": "P2/m", "property": "refractive index and optical absorption", "method": {"name": "r²SCAN by independent particles, moved to HSE06's gap, without excitons, local fields, phonons or spin–orbit coupling", "program": "dft", "known_error": "We have no test on magnets, and in our tests on 54 other crystals with direct gaps over 1.2 eV, it missed the refractive index measured below the gap by 3% on average."}, "notes": ["In a magnet one shift for all transitions is crude, and those within an ion's own shell, which colour many such crystals, are missing. If p, d or f levels of Bi and Au form a band edge, spin–orbit coupling mixes them, which can brighten a weak or forbidden transition, though not one that parity forbids, and can shrink the spread between polarisations. r²SCAN misplaces the f levels of Gd, so the transitions from or to them are unreliable.", "The onsets share the error of HSE06's gap. In our tests on 150 semiconductors to which it gave 1 to 4 eV, HSE06 missed the measured gap by 0.3 eV on average, and was up to about 1 eV too narrow in ionic ones.", "The remaining notes are on the crystal's structure and ground state.", "The gap in r²SCAN is typically 20 to 30% too narrow, by our tests.", "r²SCAN can choose the wrong magnetic order, or give one to a crystal that really has none."], "structure": {"cell": {"a": 3.929, "b": 5.606, "c": 6.921, "beta": 98.76}, "sites": [["Gd", "1a", 0, 0, 0], ["Bi", "2n", 0.4028, 0.5, 0.7413], ["Au", "1c", 0, 0, 0.5], ["O", "2j", 0.5, 0.2613, 0], ["O", "4o", 0.0638, 0.2399, 0.2942]], "relaxed_in": "r²SCAN", "starting_structure": "a calculated one, made by putting other elements into a structure from the Materials Project or the Crystallography Open Database and relaxing it with the learned potential PET-OMat"}, "values": {"refractive_index_at_long_wavelengths": 2.35, "electronic_permittivity": 5.53, "refractive_index_at_589_nm": 2.47, "refractive_index_at_589_nm_by_polarisation": {"at 34° from a": 2.34, "along b": 2.51, "at 25° from c": 2.57}, "birefringence_at_long_wavelengths": 0.185, "birefringence_at_589_nm": 0.229, "abbe_number": null, "onset_of_direct_absorption_at_1_per_μm_eV": 2.6, "onset_above_band_gap_eV": 0.45, "onset_of_direct_absorption_at_10_per_μm_eV": 4.36, "direct_absorption_at_589_nm_per_μm": 0, "efficiency_of_an_ideal_solar_cell_0.5_μm_thick_by_direct_absorption_percent": 8.7}, "ground_state": {"method": "r²SCAN", "program": "dft", "energy_above_hull_meV_per_atom": 0, "magnetic_order": "antiferromagnetic"}, "notes_on_the_results": {"notes": ["Every transition is moved up by 0.91 eV, which makes the least direct gap 2.50 eV, as in HSE06. The band gap in HSE06 is 2.16 eV, and without phonons nothing is absorbed between the two.", "The transition across r²SCAN's least direct gap is weak: its Kane energy 2|p|²/m is 0.07 eV, as a mean over polarisations. The first transition at that point whose mean Kane energy is 1 eV or more lies 2.05 eV higher.", "Some polarisation reaches 1 per μm at 2.53 eV, and at 2.83 eV all of them do, a spread of 0.30 eV. The first polarisation lies at 6° from c and the last at 28° from c, 34° apart.", "Up to 9 eV, the mean ε₂, smoothed by 0.1 eV, has peaks of 1.2 at 2.9 eV and 7.8 at 6.4 eV.", "The mean index rises by 0.1566 from 656 to 486 nm, for an Abbe number of 9.4, which doesn't count, since the crystal absorbs at or near those wavelengths.", "Sunlight (AM1.5G) offers 11.4 mA/cm² above the band gap of 2.16 eV, of which a film 500 nm thick on a mirror, with no reflection at its front, absorbs 5.1 by direct transitions. With only the radiative loss of a perfect absorber with that gap, a film's efficiency would be 8.7%. With so indirect a gap a real film also absorbs with a phonon's help, as silicon does, and could be far more efficient."]}, "run_times": {"this_property": ["HSE06 single point with band energies (20 atoms, 3×3×3 k-mesh, bands at 4 k-points, spin-polarised): 72 s on 16 vCPUs (Intel Xeon).", "r²SCAN single point with independent-particle optics (20 atoms, 144 k-points, 191 bands, k·p interpolation between the k-points, spin-polarised): 2.2 min on 16 vCPUs (Intel Xeon).", "r²SCAN single point with independent-particle optics (20 atoms, 144 k-points, 1 k-point for the optics, 54 empty bands, spin-polarised): 94 s on 16 vCPUs (Intel Xeon).", "Together these used 79 vCPU-minutes."]}}